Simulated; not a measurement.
{"formula": "ScAl3", "space_group": "Pm-3m", "property": "relaxed structure and ground state", "method": {"name": "RPBE", "program": "dft", "in_general": "The crystal is relaxed with density functional theory in a plane-wave PAW code, using RPBE, a GGA functional, with spin. DFT starts from a learned potential's guess (PET-MAD or PET-OMat) where that lies near the starting structure, and from the starting structure too where the guess goes far. A few collinear magnetic orders are tried wherever a moment survives, and the relaxation keeps the starting symmetry unless such an order lowers it. All this is at 0 K, for perfectly ordered crystals, without zero-point energy, spin–orbit coupling, a Hubbard U or long-range dispersion forces."}, "values": {"volume_Å3_per_atom": 17.71, "density_g_per_cm3": 2.95, "formation_energy_eV_per_atom": -0.436, "band_gap_eV": 0.0, "magnetic_order": "none"}, "structure": {"cell": {"a": 4.138}, "sites": [["Sc", "1a", 0, 0, 0], ["Al", "3c", 0, 0.5, 0.5]], "relaxed_in": "RPBE", "starting_structure": "a calculated one from the Materials Project", "before_relaxation": {"space_group": "Pm-3m", "cell": {"a": 4.088}, "sites": [["Sc", "1a", 0, 0, 0], ["Al", "3c", 0, 0.5, 0.5]]}}, "notes_on_the_results": {"notes": ["Relaxed ScAl₃: space group Pm-3m, 4 atoms in the primitive cell, 17.71 Å³ per atom, 2.95 g/cm³", "Neighbours: Sc has 12 Al at 2.93 Å [cuboctahedron]. Al has 4 Sc at 2.93 Å and 8 Al at 2.93 Å [cuboctahedron].", "Formation energy: −0.436 eV per atom, from hcp Sc (space group P6_3/mmc, ferromagnetic in RPBE, unlike the real metal) and fcc Al (space group Fm-3m).", "Magnetism: no moments. No lower state came from starting with parallel or opposed spins.", "Band gap (RPBE): none, so it is a metal. The density of states at the Fermi level, averaged over about 0.1 eV, is 0.33 per eV per atom."]}, "run_times": {"this_calculation": ["RPBE single point, 8 runs: from 1 s (4 atoms, 128 k-points, spin-polarised) to 5 s (8 atoms, 250 k-points, spin-polarised, light settings) on 4 vCPUs, summing to 17 s.", "RPBE relaxation, 2 runs (4 atoms): 4 s (9×9×9 k-mesh, 5 steps) and 8 s (3,456 k-points, 4 steps) on 4 vCPUs (Intel Xeon).", "RPBE single point with band energies (4 atoms, 686 k-points, bands at 118 k-points): 2 s on 4 vCPUs (Intel Xeon).", "Together these used 2.1 vCPU-minutes."]}}